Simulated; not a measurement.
{"formula": "Pd4Cu5Si", "space_group": "P-1", "property": "orbital make-up of the electronic states", "method": {"name": "r²SCAN, with Löwdin's projections of the states", "program": "our DFT code", "known_error": "In our tests on 61 crystals, our DFT code and VASP agreed within 0.05 eV on a centre and 1 point on a share nine times in ten, but another choice of orbitals often changes a share by 10 to 60% of itself, and typically moves a centre by 0.1 eV, or by 0.3 for an early metal's d and 0.7 for a metal's p."}, "notes": ["Our DFT code projects the states on free atoms' orbitals, made orthogonal by Löwdin's method, and our own script averages over energy, so counts and shares are approximate.", "A shell's centre is the mean energy of the middle 80% of its filled states, over all its element's atoms, and its marks are the means around their 10% and 90% points. Its count includes its share of the bonds, so a formally empty shell has one too.", "Energies are from the Fermi level, and states are counted down to −12 eV, or −17 for Si 3p. A shell may have gaps between its marks, so its centre is a mean and needn't be a level. Weight in a distant band can pull a mark far out, and the centre too.", "Densities of states are of both spins, and are converged to about 5%, except beside narrow peaks and in dips. Those at the Fermi level are averaged over about 0.1 eV, so beside a steep edge they take in its tail.", "The rest of the states lies in shells that aren't named, such as most elements' outer s, or in no orbital, as between the atoms. Most metals' empty p shells aren't projected on, so their neighbours' counts and shares take in part of that weight."], "structure": {"cell": {"a": 4.382, "b": 5.248, "c": 6.042, "alpha": 75.79, "beta": 74.54, "gamma": 80.68}, "sites": [["Pd", "2i", 0.1782, 0.7809, 0.6224], ["Pd", "2i", 0.3665, 0.5968, 0.1968], ["Cu", "1a", 0, 0, 0], ["Cu", "2i", 0.2237, 0.2786, 0.6052], ["Cu", "2i", 0.4085, 0.0825, 0.2001], ["Si", "1c", 0, 0.5, 0]], "relaxed_in": "r²SCAN", "starting_structure": "a calculated one from the Alexandria database"}, "values": {"filled_shells": {"Pd 4d": {"electrons_per_atom": 9.4, "centre_eV": -3.39, "lower_mark_eV": -5.4, "upper_mark_eV": -1.3}, "Cu 3d": {"electrons_per_atom": 9.8, "centre_eV": -2.63, "lower_mark_eV": -4.4, "upper_mark_eV": -1.4}, "Si 3p": {"electrons_per_atom": 2.8, "centre_eV": -4.76, "lower_mark_eV": -6.9, "upper_mark_eV": -1.0}}, "states_at_the_fermi_level_per_eV_per_atom": 0.26, "mean_states_per_eV_per_atom_in_ranges_from_the_fermi_level": {"−1.5 to 0 eV": 0.88, "−0.3 to 0 eV": 0.27, "0 to 0.3 eV": 0.27, "0 to 1.5 eV": 0.29}, "shares_at_the_fermi_level_percent": {"Pd 4d": 27, "Cu 3d": 20, "Si 3p": 14, "the rest": 39}, "states_at_the_fermi_level_per_eV_per_atom_of_its_element": {"Pd 4d": 0.18, "Cu 3d": 0.11, "Si 3p": 0.37}}, "ground_state": {"method": "r²SCAN", "program": "our DFT code", "energy_above_hull_meV_per_atom": 32, "magnetic_order": "none"}, "notes_on_the_results": {"notes": ["Within 1.5 eV of the Fermi level the density of states, per eV and atom and averaged over about 0.1 eV, is highest (2.33) at the lower end of that range. Within 1.5 eV of the Fermi level it is lowest (0.26) at the upper end of that range."]}, "run_times": {"this_property": ["Our DFT code, r²SCAN single point with density of states (10 atoms, 378 k-points, 2,496-point k-mesh for the density of states): 77 s on 16 vCPUs (AMD EPYC)."]}}